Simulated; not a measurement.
{"formula": "C34H28O2", "space_group": "P-1", "property": "electric field gradients and quadrupole couplings", "method": {"name": "r²SCAN+rVV10", "program": "dft", "known_error": "In our tests on 74 crystals, 83 quadrupole couplings of various elements lay typically 10% from the measured ones, and within 25% four times in five, though small ones can be far off."}, "notes": ["The gradients are for atoms at rest. Vzz is the tensor's principal value of largest size. A coupling is the size of eQVzz/h, for the isotope's tabulated quadrupole moment Q (Stone, IAEA, INDC(NDS)-0833, 2021). A site's number counts its element's sites in the structure's order.", "Our tests had no ²H. Where water or a CH₃, NH₃ or NH₄ group turns, a measured coupling is an average, and can be far smaller.", "The remaining notes are on the crystal's structure and ground state.", "In a crystal of molecules, the gap in r²SCAN+rVV10 was typically 35 to 45% narrower than by G₀W₀ in our tests."], "values": {"sites": {"C1": {"Vzz_1e21_V_per_m2": 3.05, "asymmetry": 0.11}, "C2": {"Vzz_1e21_V_per_m2": 3.04, "asymmetry": 0.12}, "C3": {"Vzz_1e21_V_per_m2": 2.99, "asymmetry": 0.16}, "C4": {"Vzz_1e21_V_per_m2": 3.06, "asymmetry": 0.1}, "C5": {"Vzz_1e21_V_per_m2": 2.95, "asymmetry": 0.14}, "C6": {"Vzz_1e21_V_per_m2": 2.75, "asymmetry": 0.13}, "C7": {"Vzz_1e21_V_per_m2": 3.13, "asymmetry": 0.07}, "C8": {"Vzz_1e21_V_per_m2": 3.52, "asymmetry": 0.1}, "C9": {"Vzz_1e21_V_per_m2": 3.24, "asymmetry": 0.04}, "C10": {"Vzz_1e21_V_per_m2": 2.5, "asymmetry": 0.67}, "C11": {"Vzz_1e21_V_per_m2": 3.46, "asymmetry": 0.08}, "C12": {"Vzz_1e21_V_per_m2": 2.31, "asymmetry": 0.46}, "C13": {"Vzz_1e21_V_per_m2": 4.92, "asymmetry": 0.11}, "C14": {"Vzz_1e21_V_per_m2": 2.68, "asymmetry": 0.26}, "C15": {"Vzz_1e21_V_per_m2": -0.91, "asymmetry": 0.38}, "C16": {"Vzz_1e21_V_per_m2": 3.0, "asymmetry": 0.05}, "C17": {"Vzz_1e21_V_per_m2": 3.25, "asymmetry": 0.13}, "H1": {"Vzz_1e21_V_per_m2": 2.84, "asymmetry": 0.06, "isotope": "2H", "quadrupole_coupling_size_MHz": 0.197, "highest_NQR_line_MHz": 0.15}, "H2": {"Vzz_1e21_V_per_m2": 2.89, "asymmetry": 0.06, "isotope": "2H", "quadrupole_coupling_size_MHz": 0.2, "highest_NQR_line_MHz": 0.153}, "H3": {"Vzz_1e21_V_per_m2": 2.88, "asymmetry": 0.05, "isotope": "2H", "quadrupole_coupling_size_MHz": 0.199, "highest_NQR_line_MHz": 0.152}, "H4": {"Vzz_1e21_V_per_m2": 2.86, "asymmetry": 0.05, "isotope": "2H", "quadrupole_coupling_size_MHz": 0.198, "highest_NQR_line_MHz": 0.151}, "H5": {"Vzz_1e21_V_per_m2": 2.86, "asymmetry": 0.05, "isotope": "2H", "quadrupole_coupling_size_MHz": 0.197, "highest_NQR_line_MHz": 0.151}, "H6": {"Vzz_1e21_V_per_m2": 2.86, "asymmetry": 0.07, "isotope": "2H", "quadrupole_coupling_size_MHz": 0.197, "highest_NQR_line_MHz": 0.152}, "H7": {"Vzz_1e21_V_per_m2": 2.87, "asymmetry": 0.05, "isotope": "2H", "quadrupole_coupling_size_MHz": 0.198, "highest_NQR_line_MHz": 0.151}, "H8": {"Vzz_1e21_V_per_m2": 2.87, "asymmetry": 0.03, "isotope": "2H", "quadrupole_coupling_size_MHz": 0.198, "highest_NQR_line_MHz": 0.15}, "H9": {"Vzz_1e21_V_per_m2": 2.8, "asymmetry": 0.06, "isotope": "2H", "quadrupole_coupling_size_MHz": 0.193, "highest_NQR_line_MHz": 0.148}, "H10": {"Vzz_1e21_V_per_m2": 2.83, "asymmetry": 0.05, "isotope": "2H", "quadrupole_coupling_size_MHz": 0.195, "highest_NQR_line_MHz": 0.149}, "H11": {"Vzz_1e21_V_per_m2": 2.72, "asymmetry": 0.04, "isotope": "2H", "quadrupole_coupling_size_MHz": 0.188, "highest_NQR_line_MHz": 0.143}, "H12": {"Vzz_1e21_V_per_m2": 2.89, "asymmetry": 0.06, "isotope": "2H", "quadrupole_coupling_size_MHz": 0.2, "highest_NQR_line_MHz": 0.153}, "H13": {"Vzz_1e21_V_per_m2": 2.87, "asymmetry": 0.06, "isotope": "2H", "quadrupole_coupling_size_MHz": 0.198, "highest_NQR_line_MHz": 0.152}, "H14": {"Vzz_1e21_V_per_m2": 2.87, "asymmetry": 0.07, "isotope": "2H", "quadrupole_coupling_size_MHz": 0.198, "highest_NQR_line_MHz": 0.152}, "O": {"Vzz_1e21_V_per_m2": -17.7, "asymmetry": 0.28, "Vzz_axis": "at 90° to its shortest bond (to C)", "isotope": "17O", "quadrupole_coupling_size_MHz": 11.0, "highest_NQR_line_MHz": 3.24}}}, "structure": {"cell": {"a": 8.275, "b": 8.663, "c": 9.392, "alpha": 108.98, "beta": 95.84, "gamma": 109.03}, "sites": [["C", "2i", 0.0048, 0.4597, 0.3446], ["C", "2i", 0.0729, 0.4241, 0.5849], ["C", "2i", 0.0778, 0.3837, 0.4296], ["C", "2i", 0.0833, 0.1159, 0.8824], ["C", "2i", 0.1319, 0.298, 0.9451], ["C", "2i", 0.1962, 0.0399, 0.9215], ["C", "2i", 0.2707, 0.0359, 0.5468], ["C", "2i", 0.2768, 0.9549, 0.395], ["C", "2i", 0.2957, 0.4044, 0.0457], ["C", "2i", 0.3603, 0.1453, 0.0225], ["C", "2i", 0.3766, 0.2133, 0.6302], ["C", "2i", 0.3865, 0.05, 0.3231], ["C", "2i", 0.3838, 0.9552, 0.1591], ["C", "2i", 0.4092, 0.328, 0.0832], ["C", "2i", 0.4797, 0.0606, 0.0696], ["C", "2i", 0.4875, 0.3087, 0.5604], ["C", "2i", 0.4923, 0.228, 0.4076], ["H", "2i", 0.009, 0.4289, 0.2237], ["H", "2i", 0.044, 0.9679, 0.1957], ["H", "2i", 0.0416, 0.3565, 0.917], ["H", "2i", 0.1291, 0.364, 0.6507], ["H", "2i", 0.1396, 0.2939, 0.3756], ["H", "2i", 0.1546, 0.8973, 0.8754], ["H", "2i", 0.1853, 0.9607, 0.6012], ["H", "2i", 0.1975, 0.8163, 0.3297], ["H", "2i", 0.334, 0.5464, 0.0932], ["H", "2i", 0.3733, 0.275, 0.75], ["H", "2i", 0.3973, 0.8343, 0.8562], ["H", "2i", 0.4181, 0.6955, 0.6431], ["H", "2i", 0.4278, 0.5541, 0.3749], ["H", "2i", 0.4615, 0.5892, 0.8411], ["O", "2i", 0.2972, 0.797, 0.0929]], "relaxed_in": "r²SCAN+rVV10", "starting_structure": "a measured one from the Crystallography Open Database"}, "ground_state": {"method": "r²SCAN+rVV10", "program": "dft", "energy_above_hull_meV_per_atom": 169, "magnetic_order": "none"}, "notes_on_the_results": {"notes": ["By Löwdin's projections, O's p orbital along the axis of Vzz holds 1.85 electrons, and the two across it 1.44 each on average. These counts move charge from anions to cations, so they compare only between sites with like neighbours, and to about 0.03 electron. In our tests such counts followed large changes of a gradient, but not always those of about 10%.", "The remaining notes are on the crystal's structure and ground state.", "Its volume ends 5% smaller than in the measured structure from which it began. The calculation leaves out thermal and zero-point expansion."]}, "run_times": {"this_property": ["r²SCAN+rVV10 single point with electric field gradients (64 atoms, 80 k-points): 28 s on 16 vCPUs (AMD EPYC).", "r²SCAN+rVV10 single point (64 atoms, 80 k-points): 37 s on 16 vCPUs (AMD EPYC).", "Together these used 17 vCPU-minutes."]}}